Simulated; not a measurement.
{"formula": "Y3Zr3NbN8", "space_group": "R-3m", "property": "electric field gradients and quadrupole couplings", "method": {"name": "r²SCAN", "program": "dft", "known_error": "In our tests on 74 crystals, 83 quadrupole couplings of various elements lay typically 10% from the measured ones, and within 25% four times in five, though small ones can be far off."}, "notes": ["The gradients are for atoms at rest. Vzz is the tensor's principal value of largest size. A coupling is the size of eQVzz/h, for the isotope's tabulated quadrupole moment Q (Stone, IAEA, INDC(NDS)-0833, 2021). A site's number counts its element's sites in the structure's order."], "caution": "Some of these results are doubtful; see the notes after them.", "structure": {"cell": {"a": 6.517, "c": 16.539}, "sites": [["Y", "9d", 0.5, 0, 0.5], ["Zr", "9e", 0.5, 0, 0], ["Nb", "3a", 0, 0, 0], ["N", "6c", 0, 0, 0.2558], ["N", "18h", 0.1577, 0.8423, 0.0715]], "relaxed_in": "r²SCAN", "starting_structure": "a calculated one from the Alexandria database"}, "values": {"sites": {"Y": {"Vzz_1e21_V_per_m2": -4.89, "asymmetry": 0.53}, "Zr": {"Vzz_1e21_V_per_m2": 2.1, "asymmetry": 0.64, "isotope": "91Zr", "quadrupole_coupling_size_MHz": 8.95, "highest_NQR_line_MHz": 2.51}, "Nb": {"Vzz_1e21_V_per_m2": 0.41, "asymmetry": 0.0, "Vzz_axis": "along c", "isotope": "93Nb", "quadrupole_coupling_size_MHz": 3.2, "highest_NQR_line_MHz": 0.534}, "N1": {"Vzz_1e21_V_per_m2": 0.16, "asymmetry": 0.0, "isotope": "14N", "quadrupole_coupling_size_MHz": 0.077, "highest_NQR_line_MHz": 0.058}, "N2": {"Vzz_1e21_V_per_m2": -0.36, "asymmetry": 0.76, "isotope": "14N", "quadrupole_coupling_size_MHz": 0.177, "highest_NQR_line_MHz": 0.166}}}, "ground_state": {"method": "r²SCAN", "program": "dft", "energy_above_hull_meV_per_atom": 54, "magnetic_order": "none"}, "notes_on_the_results": {"notes": ["At Nb, a coarser mesh of k-points changes the gradient by 6%.", "By Löwdin's projections, Nb's d orbitals hold 3.46 electrons, and dxy + dx²−y² − (dxz + dyz)/2 − dz² is −0.03, with z along the axis of Vzz. These counts move charge from anions to cations, so they compare only between sites with like neighbours, and to about 0.03 electron. A positive imbalance makes Vzz more positive, but uneven p orbitals, which aren't counted, often outweigh it.", "At Y, Zr, N1 and N2, a coarser mesh of k-points may change the gradient by up to a quarter, or by 0.04 × 10²¹ V/m² where it is small."]}, "run_times": {"this_property": ["r²SCAN single point with electric field gradients (15 atoms, 1,024 k-points): 8 s on 16 vCPUs (AMD EPYC).", "r²SCAN single point with electric field gradients (15 atoms, 432 k-points): 23 s on 4 vCPUs (Intel Xeon).", "r²SCAN single point (15 atoms, 432 k-points): 30 s on 4 vCPUs (Intel Xeon).", "Together these used 5.7 vCPU-minutes."]}}